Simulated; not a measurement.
{"formula": "Na4Pa3O10", "space_group": "I4/mmm", "property": "relaxed structure and formation energy", "method": {"name": "r²SCAN", "program": "dft", "known_error": "On compounds of Pa to Cm in our tests, with or without rVV10, it missed over 50 measured formation enthalpies by 0.07 to 0.08 eV per atom and 147 volumes by 2.2% on average. Its competing phases and elements may have used any of our builds. Put on one zero, their energies agreed within 0.13 meV per atom in nine of ten, but about one magnetic run in fifty ended in another state."}, "notes": ["The values with spin–orbit coupling rest on a further run, with no atom moved. All the others leave it out. With Pa to Cm we haven't tested the coupling's effect on the formation energy against measurement, and it can differ much between functionals and between programs.", "The hull is built from a list of measured and predicted phases of these elements, in the same method. Most of those were relaxed by a learned potential and then loosely by DFT, which in a few left the potential's cell as it was.", "In our tests the cohesive energies of Th to Cm missed by up to 1 eV per atom.", "The states at the Fermi level are averaged over about 0.1 eV.", "A label such as Na1 counts that element's sites, in the structure's order.", "The formation energy is relative to bcc Na, tetragonal Pa and O₂ molecules.", "Our list of phases has no other structure of this formula, so none was compared.", "Few compounds of Pa have been made, so a missing competing phase is likelier than usual.", "Protactinium has no stable isotope, so this crystal is radioactive."], "caution": "Some of these results are doubtful; see the notes after them.", "values": {"formation_energy_eV_per_atom": -2.919, "energy_above_hull_meV_per_atom": 165, "cohesive_energy_eV_per_atom": 5.97, "band_gap_eV": 0.0, "states_at_fermi_level_per_eV_per_atom": 0.45, "unenhanced_sommerfeld_coefficient_mJ_per_K2_per_mol_of_atoms": 1.05, "density_g_per_cm3": 5.67, "volume_Å3_per_atom": 16.29, "magnetic_order": "none", "formation_energy_with_spin_orbit_eV_per_atom": -2.96, "band_gap_with_spin_orbit_eV": 0.0, "states_at_fermi_level_with_spin_orbit_per_eV_per_atom": 0.28, "dimensions_of_bonding": 3, "is_polar": false, "nearest_neighbours_Å": {"Pa–O": 2.0, "Na–O": 2.22}, "neighbours": {"Na1": "9 O (1 at 2.22, 4 at 2.90 and 4 at 3.08 Å)", "Na2": "12 O (4 at 2.93, 4 at 3.07 and 4 at 3.13 Å) [NaO₁₂ cuboctahedron]", "Pa1 and Pa2": "6 O at 2.00 to 2.17 Å [PaO₆ octahedron]", "O1, O2 and O4": "2 Pa at 2.14 to 2.17 Å (175 to 180° apart) and 4 Na at 2.90 to 3.13 Å", "O3": "1 Pa at 2.00 Å and 5 Na (1 at 2.22 and 4 at 3.08 Å)"}, "shortest_distances_of_other_pairs_Å": {"Na–Pa": 3.58, "Na–Na": 3.89}, "lowest_mixture_of_other_formulas": [{"formula": "Na3PaO4", "space_group": "Fmmm", "share_of_atoms": 0.529, "formation_energy_eV_per_atom": -2.733, "structure_is_by_analogy": true}, {"formula": "NaPa3O8", "space_group": "C2/m", "share_of_atoms": 0.441, "formation_energy_eV_per_atom": -3.708, "structure_is_from": "our own calculations"}, {"formula": "O2", "space_group": "C2/m", "share_of_atoms": 0.029, "formation_energy_eV_per_atom": -0.028, "structure_is_from": "the Materials Project"}], "energy_above_that_mixture_meV_per_atom": 165}, "structure": {"cell": {"a": 4.344, "c": 29.357}, "sites": [["Na", "4e", 0, 0, 0.2906], ["Na", "4e", 0, 0, 0.4232], ["Pa", "2a", 0, 0, 0], ["Pa", "4e", 0, 0, 0.147], ["O", "4c", 0, 0.5, 0], ["O", "4e", 0, 0, 0.073], ["O", "4e", 0, 0, 0.215], ["O", "8g", 0, 0.5, 0.1439]], "relaxed_in": "r²SCAN", "before_relaxation": {"source": "a guess, made by putting other elements into a known structure and scaling its cell", "space_group": "I4/mmm", "cell": {"a": 4.201, "c": 31.148}, "sites": [["Na", "4e", 0, 0, 0.2926], ["Na", "4e", 0, 0, 0.4322], ["Pa", "2a", 0, 0, 0], ["Pa", "4e", 0, 0, 0.1348], ["O", "4c", 0, 0.5, 0], ["O", "4e", 0, 0, 0.0661], ["O", "4e", 0, 0, 0.1955], ["O", "8g", 0, 0.5, 0.1345]]}}, "notes_on_the_results": {"notes": ["DFT reaches this structure both by itself and after a learned potential has taken the relaxation's first steps. No distortion of lower symmetry was looked for, except any that an order of spins or orbitals brings, so the crystal may be unstable against one.", "The crystal's relaxation moved far from the starting structure.", "Through its 9 O, Na1 shares faces with 5 Na and 4 Pa, edges with 4 Na, and corners with 8 Na and 1 Pa. Through its 12 O, Na2 shares faces with 6 Na and 8 Pa, and corners with 12 Na. Through its 6 O, Pa1 shares faces with 8 Na, and corners with 6 Pa (Pa–O–Pa 180°). Through its 6 O, Pa2 shares faces with 8 Na, and corners with 1 Na and 5 Pa (Pa–O–Pa 175 to 180°).", "No moments survive from a start with parallel spins.", "By the formula's charges, its anions' p bands have holes, which r²SCAN tends to spread too far. A real crystal would probably trap those, on single anions or between two, and so have a gap."]}, "run_times": {"relaxation_and_ground_state": ["The learned potential PET-MAD, first guess at the structure, which DFT may not use (17 atoms): 15 s on 4 vCPUs (Intel Xeon).", "r²SCAN single point, 5 runs (17 atoms): from 14 s to 27 s (both of those: 49 k-points, spin-polarised) on 4 vCPUs (Intel Xeon), summing to 1.8 min.", "r²SCAN relaxation, 2 runs (17 atoms): 7 s (144 k-points, 7 steps) and 14 s (81 k-points, 8 steps) on 16 vCPUs.", "r²SCAN single point with band energies (17 atoms, 243 k-points, bands at 127 k-points): 7 s on 16 vCPUs (AMD EPYC).", "r²SCAN single point with density of states (17 atoms, 81 k-points, 648-point k-mesh for the density of states): 6 s on 16 vCPUs (AMD EPYC).", "r²SCAN+SOC single point with density of states (17 atoms, 81 k-points, 648-point k-mesh for the density of states): 14 s on 16 vCPUs (AMD EPYC).", "Together these used 21 vCPU-minutes."]}}